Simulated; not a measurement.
{"material": "a (001) superlattice of anatase TiO₂ and SiO₂, with 2 and 1 planes of cations in turn, stress-free", "wanted": "its permittivity, soft modes and gap, as a capacitor's dielectric", "series": ["a (001) superlattice of anatase TiO₂ and SiO₂, stress-free: the number of planes of each changes", "a (001) superlattice of anatase TiO₂ and another oxide, with 2 and 1 planes of cations in turn, stress-free: that oxide changes", "a (hkl) superlattice of anatase TiO₂ and SiO₂, with 2 and 1 planes of cations in turn, stress-free: the layers' plane changes"], "method": "Plane-wave PAW DFT in VASP 6.6.1 (a patched build, r10), at 0 K and without spin, in a neutral periodic cell, Ti₈Si₄O₂₄. It has a cutoff of 600 eV, mostly the GW potentials, a correction for Pulay stress, and 16 k-points, moved a quarter of a step off Γ. The learned potential PET-MAD searched for distortions from 34 shaken starts, and PBEsol relaxed its lowest minimum. Each functional relaxed the atoms and the lattice itself, and went on downhill wherever a vibration at Γ was unstable, alone or with a strain, whose stiffness was taken from the learned potential. So only distortions with this cell's period were tried. Force constants are by central differences: along all 105 directions in PBEsol, and along the soft and polar ones (16 in r²SCAN+rVV10 and 16 in the LDA) in the others, with PBEsol's between the rest. Optical permittivities and Born charges are by perturbation theory, which VASP doesn't have for meta-GGAs. So each permittivity that is labelled r²SCAN+rVV10 has that functional's structure and forces, but PBEsol's optical part and Born charges on that structure. For fields of 1 MV/cm, the atoms are relaxed at fixed strain under the field's forces on their zero-field Born charges, with the symmetry that the field leaves. Gaps are on a finer mesh through Γ. A hybrid's is for the r²SCAN+rVV10 structure, as PBEsol's gap there plus the hybrid's change from it on a coarse mesh. The dielectric-dependent hybrid is PBE0 with its share of exact exchange set to 1 over PBEsol's mean optical permittivity there.", "definitions": "Permittivities are relative and at fixed strain, for one domain with classical ions at 0 K, and have no part from moving walls, hopping defects or carriers. a, b and c are the conventional axes of the ideal anatase structure, as this cell deforms them. Where it shears them, values along a, b and c are along the three perpendicular directions that lie nearest to them. A mean is a third of the trace. A numerical range is for every force constant being 0.1 eV/Å² stiffer or softer, and a permittivity is given as over a value where a direction that carries a dipole is too flat to resolve. The permittivity between two fields is the change in electric displacement over the change in field, each applied to the relaxed cell. An axis's soft mode is the lowest transverse vibration that gives at least a tenth of the ions' permittivity along it, or else the one that gives most. Where several give about a tenth, a slight change in the forces can change which that is. A negative frequency is an imaginary one. A polar distortion is one that allows a polarisation which the ions on their ideal sites wouldn't, and may be only a dopant's off-centring. Shifts are from the nearest ideal sites, less the anions' mean shift. Their polarisation has no part from the electrons, and includes that of the atoms that move around a dopant or vacancy, which isn't ferroelectricity. Space groups hold within 0.012 Å, and coordinations are Hoppe's effective ones. A cell's framework is the bonds of the cations on Ti's sites, up to 1.3 times each one's mean length. The cell counts as its phase while it keeps most of the ideal framework's bonds, gains few others, and keeps roughly its shape, so it may be tilted, distorted, or rebuilt around a dopant.", "known_errors": ["Against measurements, where the first method is judged by marks that were set beforehand. In these checks alone, a cell with any polar distortion counts as having a 1/ε of 0, since none of the measured crystals is ferroelectric.", "1/ε of rutile, anatase, SnO₂ and GeO₂ at room temperature, in r²SCAN+rVV10, PBEsol and the LDA: 7 values are off by a mean 27%, 31% and 21%, or with signs −23%, −31% and −19% (mark 20%). That misses.", "1/ε of rutile, titanates and BaZrO₃ under 50 K, in r²SCAN+rVV10, PBEsol and the LDA: 6 values are off by a mean 32%, 49% and 31%, or with signs −27%, −49% and −2.7% (mark 20%). That misses.", "1/ε between undoped oxides or their axes, in r²SCAN+rVV10, PBEsol and the LDA: 20 changes are off by 23%, 24% and 26% of their mean size (mark 50%); the sign is right in 20, 20 and 20 of 20 (mark 80%). That passes. Scored again afterwards, with each polar cell's own permittivity: 20 changes are off by 24%, 26% and 26% of their mean size; the sign is right in 20, 19 and 20 of 20.", "SrTiO₃'s permittivity between ±1 MV/cm at room temperature, from a fit that is probably extrapolated, and which of two directions in rutile a field lowers more, in r²SCAN+rVV10, PBEsol and the LDA: 1 value is off by 39%, 54% and 17%, or with signs 39%, 54% and 17% (mark 30%); the sign is right in 1, 1 and 1 of 1 (mark 100%). That misses.", "Undoped oxides' soft modes at room temperature, in r²SCAN+rVV10, PBEsol and the LDA: 11 values are off by a mean 17%, 27% and 15%, or with signs −14%, −27% and −9% (mark 15%). That misses.", "Undoped oxides' lattice constants at room temperature, in r²SCAN+rVV10, PBEsol and the LDA: 12 values are off by a mean 0.2%, 0.3% and 1.2%, or with signs −0.2%, −0.3% and −1.2% (mark 0.5%). That passes.", "Undoped oxides' optical permittivity, which for the first method is PBEsol's on its structure, in r²SCAN+rVV10, PBEsol and the LDA: 7 values are off by a mean 15%, 16% and 15%, or with signs 15%, 16% and 15% (mark 10%). That misses.", "Undoped oxides' gaps, mostly optical ones, in HSE06, the dielectric-dependent hybrid, r²SCAN+rVV10, PBEsol and the LDA: 18 values are off by a mean 8%, 6%, 29%, 42% and 40%, or with signs −2.6%, 3.0%, −29%, −42% and −40% (mark 10%); 11 changes are off by 38%, 20%, 38%, 48% and 43% of their mean size (mark 50%); the sign is right in 10, 11, 10, 9 and 10 of 11 (mark 80%). That passes.", "No superlattice has a check against measurements.", "A ferroelectric cell's permittivity is that of one frozen domain. So a dopant or strain that makes it more polar can lower it here, and yet raise it at room temperature, by bringing the Curie point nearer. No such permittivity has a check against measurements.", "A finer k-mesh moved a soft mode's force constant by up to 0.1 eV/Å² in rutile, anatase and SrTiO₃, which is about 3% of a permittivity of 100, and 30% of one of 1,000. Equivalent axes can differ by as much. Four cases were repeated whole on finer meshes, which moved their gaps by under 1%.", "In the first 63 repeats in Quantum ESPRESSO, with other potentials, PBEsol's 1/ε differed by a median 3%. Soft crystals differed more: KTaO₃'s permittivity was about 330 here and 2,500 there, and BaO's 109 and 75.", "The learned potential slightly favours polar forms. Of the first 135 cells that were searched again from another seed, two ended lower, by 1 and 4 meV per formula unit. "], "static_permittivity_normal_to_the_layers": {"r²SCAN+rVV10": 13.0, "PBEsol": 13.2, "LDA": 12.8}, "static_permittivity_along_a_b_c": {"r²SCAN+rVV10": [18.9, 18.9, 13.1], "PBEsol": [19.3, 19.3, 13.3], "LDA": [17.7, 17.7, 12.9]}, "mean_static_permittivity": {"r²SCAN+rVV10": 17.0, "PBEsol": 17.3, "LDA": 16.1}, "principal_static_permittivities": {"r²SCAN+rVV10": [12.7, 18.9, 19.3], "PBEsol": [13.0, 19.3, 19.6], "LDA": [12.5, 17.7, 18.1]}, "optical_permittivity_along_a_b_c": {"PBEsol on the r²SCAN+rVV10 structure": [5.52, 5.52, 5.41], "PBEsol": [5.5, 5.5, 5.41], "LDA": [5.51, 5.51, 5.4]}, "normal to the layers": {"static_permittivity's_numerical_range": {"r²SCAN+rVV10": [12.9, 13.0], "PBEsol": [13.2, 13.3], "LDA": [12.8, 12.8]}, "permittivity_between_fields_of_±1_MV_per_cm": {"r²SCAN+rVV10": 13.0, "PBEsol": 13.2, "LDA": 12.8}, "polarisation_gained_in_each_field_uC_per_cm2": {"r²SCAN+rVV10": [1.06, 1.06], "PBEsol": [1.08, 1.08], "LDA": [1.04, 1.04]}, "energy_stored_in_each_field_J_per_cm3": {"r²SCAN+rVV10": [0.53, 0.53], "PBEsol": [0.54, 0.54], "LDA": [0.52, 0.52]}}, "soft_mode_along_a_b_c_per_cm": {"r²SCAN+rVV10": [388, 388, 467], "PBEsol": [380, 380, 460], "LDA": [394, 394, 478]}, "its_share_of_the_ions'_permittivity": {"r²SCAN+rVV10": [0.17, 0.17, 0.76], "PBEsol": [0.15, 0.15, 0.8], "LDA": [0.12, 0.12, 0.81]}, "the_cell's_lowest_and_highest_optical_vibration_per_cm": {"PBEsol": [85, 876]}, "gap_eV": {"r²SCAN+rVV10": 2.5, "PBEsol": 2.17, "LDA": 2.17, "HSE06": 3.7, "dielectric-dependent hybrid": 3.8}, "dielectric-dependent_hybrid's_share_of_exact_exchange": 0.182, "space_group": {"r²SCAN+rVV10": "C2/c", "PBEsol": "C2/c", "LDA": "C2/c"}, "a_b_c_A": {"r²SCAN+rVV10": [3.599, 3.599, 9.54], "PBEsol": [3.605, 3.605, 9.561], "LDA": [3.574, 3.574, 9.498]}, "angles_deg": {"r²SCAN+rVV10": [92.5, 92.5, 90.0], "PBEsol": [92.3, 92.3, 90.0], "LDA": [92.4, 92.4, 90.0]}, "volume_per_formula_unit_A3": {"r²SCAN+rVV10": 30.84, "PBEsol": 31.02, "LDA": 30.27}, "mean_polar_shift_of_Ti_along_a_b_c_A": {"r²SCAN+rVV10": [0.0, 0.0, 0.0], "PBEsol": [0.0, 0.0, 0.0], "LDA": [0.0, 0.0, 0.0]}, "what_explains_them_in_r²SCAN+rVV10": {"by_element": {"Ti": {"mean_bond_A": 1.931, "shortest_bond_A": 1.882, "coordination": 5.8, "largest_shift_A": 0.26, "mean_PBEsol_born_charge_along_a_b_c_e": [5.71, 5.71, 4.6]}, "Si": {"mean_bond_A": 1.784, "shortest_bond_A": 1.722, "coordination": 5.8, "largest_shift_A": 0.22, "mean_PBEsol_born_charge_along_a_b_c_e": [3.9, 3.9, 4.26]}, "O": {"largest_shift_A": 0.47, "mean_PBEsol_born_charge_along_a_b_c_e": [-2.55, -2.55, -2.24]}}, "framework's_bonds": {"ideal": 72, "lost": 0, "new": 0}, "valence_edge": {"over_the_mean_potential_at_the_oxygen_cores_eV": 122.87, "elements'_shares": {"O": 0.89, "Ti": 0.11}}, "conduction_edge": {"over_the_mean_potential_at_the_oxygen_cores_eV": 125.36, "elements'_shares": {"Ti": 0.98}}}, "changes": {"from": "anatase TiO₂, stress-free", "1000 over the mean static permittivity": {"r²SCAN+rVV10": 37.9, "PBEsol": 38.5, "LDA": 39.7, "methods_agree_on_the_sign": "yes"}, "the gap, in eV": {"r²SCAN+rVV10": -0.05, "PBEsol": 0.03, "LDA": 0.06, "HSE06": 0.01, "dielectric-dependent hybrid": 0.3, "methods_agree_on_the_sign": "no"}}, "second_code": {"method": "PBEsol in Quantum ESPRESSO 7.5, with PseudoDojo's norm-conserving potentials at 100 Ry, on VASP's PBEsol structure and k-points. It has its own optical permittivity, Born charges and forces, with the ions free only along VASP's responses to fields. A negative inverse means that this structure is unstable there.", "1000_over_each_principal_static_permittivity": {"VASP": [50.9, 51.8, 77.0], "Quantum ESPRESSO": [51.7, 52.6, 77.3]}, "mean_optical_permittivity": {"VASP": 5.47, "Quantum ESPRESSO": 5.41}, "its_pressure_less_VASP's_GPa": -0.8}, "r²SCAN+rVV10_structure": {"cell_A": [[3.598, 3.598, -0.158], [3.6, -3.6, 0.0], [-1.499, -1.499, -14.225]], "fractional_positions": {"Ti": "0.1379 0.7084 0.8292; 0.1379 0.5416 0.3292; 0.0288 0.2084 0.5042; 0.6379 0.2084 0.8292; 0.6379 0.0416 0.3292; 0.0288 0.0416 0.0042; 0.5288 0.7084 0.5042; 0.5288 0.5416 0.0042", "Si": "0.3333 0.9576 0.6667; 0.3333 0.2924 0.1667; 0.8333 0.4576 0.6667; 0.8333 0.7924 0.1667", "O": "0.3757 0.4327 0.8703; 0.0905 0.7074 0.6887; 0.2909 0.8173 0.9631; 0.0905 0.5426 0.1887; 0.0762 0.2074 0.6446; 0.2909 0.4327 0.4631; 0.8757 0.9327 0.8703; 0.5905 0.2074 0.6887; 0.7909 0.3173 0.9631; 0.3720 0.9563 0.7872; 0.2947 0.9563 0.5461; 0.5905 0.0426 0.1887; 0.2947 0.2937 0.0461; 0.3720 0.2937 0.2872; 0.7909 0.9327 0.4631; 0.0762 0.0426 0.1446; 0.3757 0.8173 0.3703; 0.5762 0.7074 0.6446; 0.8720 0.4563 0.7872; 0.7947 0.4563 0.5461; 0.8757 0.3173 0.3703; 0.7947 0.7937 0.0461; 0.8720 0.7937 0.2872; 0.5762 0.5426 0.1446"}}, "run_times": ["a search with the learned potential PET-MAD (36 atoms): 96 s on 16 vCPUs (Intel Xeon).", "PBEsol permittivity and Born charges by perturbation theory in Quantum ESPRESSO (36 atoms): 3,829 s on 32 vCPUs (AMD EPYC).", "PBEsol forces on displaced atoms in Quantum ESPRESSO, 3 runs (36 atoms): 780 to 943 s each on 32 vCPUs (AMD EPYC)."]}